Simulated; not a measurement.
{"formula": "TiNb2Ge6", "space_group": "C222", "property": "orbital make-up of the electronic states", "method": {"name": "r²SCAN, with Löwdin's projections of the states", "program": "our DFT code", "known_error": "In our tests on 61 crystals, our DFT code and VASP agreed within 0.05 eV on a centre and 1 point on a share nine times in ten, but another choice of orbitals often changes a share by 10 to 60% of itself, and typically moves a centre by 0.1 eV, or by 0.3 for an early metal's d and 0.7 for a metal's p."}, "notes": ["Our DFT code projects the states on free atoms' orbitals, made orthogonal by Löwdin's method, and our own script averages over energy, so counts and shares are approximate.", "A shell's centre is the mean energy of the middle 80% of its filled states, over all its element's atoms, and its marks are the means around their 10% and 90% points. Its count includes its share of the bonds, so a formally empty shell has one too.", "Energies are from the Fermi level, and states are counted down to −17 eV. A shell may have gaps between its marks, so its centre is a mean and needn't be a level. Weight in a distant band can pull a mark far out, and the centre too.", "Densities of states are of both spins, and are converged to about 5%, except beside narrow peaks and in dips. Those at the Fermi level are averaged over about 0.1 eV, so beside a steep edge they take in its tail.", "The rest of the states lies in shells that aren't named, such as most elements' outer s, or in no orbital, as between the atoms. Most metals' empty p shells aren't projected on, so their neighbours' counts and shares take in part of that weight."], "values": {"filled_shells": {"Ti 3d": {"electrons_per_atom": 3.0, "centre_eV": -1.85, "lower_mark_eV": -5.9, "upper_mark_eV": -0.5}, "Nb 4d": {"electrons_per_atom": 4.5, "centre_eV": -2.57, "lower_mark_eV": -7.3, "upper_mark_eV": -0.8}, "Ge 4s": {"electrons_per_atom": 1.4, "centre_eV": -8.7, "lower_mark_eV": -12.0, "upper_mark_eV": -3.4}, "Ge 4p": {"electrons_per_atom": 2.7, "centre_eV": -3.9, "lower_mark_eV": -9.4, "upper_mark_eV": -1.3}}, "states_at_the_fermi_level_per_eV_per_atom": 0.23, "mean_states_per_eV_per_atom_in_ranges_from_the_fermi_level": {"−1.5 to 0 eV": 0.44, "−0.3 to 0 eV": 0.23, "0 to 0.3 eV": 0.37, "0 to 1.5 eV": 0.4}, "shares_at_the_fermi_level_percent": {"Nb 4d": 47, "Ti 3d": 24, "Ge 4p": 23, "Ge 4s": 4, "the rest": 2}, "states_at_the_fermi_level_per_eV_per_atom_of_its_element": {"Ti 3d": 0.51, "Nb 4d": 0.49, "Ge 4s": 0.013, "Ge 4p": 0.082}}, "structure": {"cell": {"a": 4.949, "b": 8.597, "c": 6.777}, "sites": [["Ti", "2a", 0, 0, 0], ["Nb", "4k", 0.25, 0.25, 0.6669], ["Ge", "4g", 0, 0.3397, 0], ["Ge", "8l", 0.2509, 0.0818, 0.3319]], "relaxed_in": "r²SCAN", "starting_structure": "a calculated one from the Alexandria database"}, "ground_state": {"method": "r²SCAN", "program": "our DFT code", "energy_above_hull_meV_per_atom": 10, "magnetic_order": "none"}, "notes_on_the_results": {"notes": ["Within 1.5 eV of the Fermi level the density of states, per eV and atom and averaged over about 0.1 eV, is highest (0.91) at the lower end of that range. Within 1.5 eV of the Fermi level it is lowest (0.23) at −0.05 eV."]}, "run_times": {"this_property": ["Our DFT code, r²SCAN single point with density of states (9 atoms, 384 k-points, 2,250-point k-mesh for the density of states): 40 s on 16 vCPUs (AMD EPYC)."]}}